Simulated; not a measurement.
{"formula": "Cs2AgPdBr5", "space_group": "P4/mmm", "property": "Bader charges", "method": {"name": "r²SCAN+rVV10, with Bader's analysis of the density", "program": "our DFT code", "known_error": "In our tests on over 100 crystals, our DFT code's and VASP's mean charges of an element differed by 0.01 e in the median, and by about 0.3 e at most, in perchlorates, where our DFT code's match a calculation with all the electrons."}, "notes": ["Sites are numbered by element in the order of the structure's list, and are given only where an element's atoms differ by 0.05 e or more.", "A Bader charge is not an oxidation state: in a salt it's usually smaller, and in an alloy it also counts how the atoms share the space.", "Our own script averages the atoms' charges, and gives any maximum of the density on a bond between two like atoms of a non-metal or metalloid to those atoms.", "The remaining notes are on the crystal's structure and ground state.", "r²SCAN+rVV10 puts Cu's and Ag's filled d levels too high, so such a compound's gap is typically 1 to 2 eV too narrow, and can close."], "values": {"mean_charges_e": {"Cs": 0.85, "Ag": 0.56, "Pd": 0.41, "Br": -0.53}, "charges_of_unlike_sites_e": {"Br1": -0.57, "Br2": -0.52}, "mean_basin_volumes_Å3": {"Cs": 38.2, "Ag": 19.2, "Pd": 24.7, "Br": 35.1}}, "structure": {"cell": {"a": 7.624, "c": 5.177}, "sites": [["Cs", "2e", 0, 0.5, 0.5], ["Ag", "1a", 0, 0, 0], ["Pd", "1c", 0.5, 0.5, 0], ["Br", "1b", 0, 0, 0.5], ["Br", "4j", 0.2717, 0.2717, 0]], "relaxed_in": "r²SCAN+rVV10", "starting_structure": "a calculated one from the Open Quantum Materials Database"}, "ground_state": {"method": "r²SCAN+rVV10", "program": "our DFT code", "energy_above_hull_meV_per_atom": 8, "magnetic_order": "none"}, "run_times": {"this_property": ["Our DFT code, r²SCAN+rVV10 single point with Bader charges (9 atoms, 175 k-points): 16 s on 4 vCPUs (AMD EPYC)."]}}